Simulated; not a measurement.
{"formula": "LiCuZrSe3", "space_group": "P2_1/m", "property": "relaxed structure and formation energy", "method": {"name": "r²SCAN", "program": "dft", "known_error": "On compounds other than oxides and halides in our tests, it missed measured formation enthalpies by 0.06 eV per atom and volumes by 1.6% on average. Its competing phases and elements may have used any of our builds. Put on one zero, their energies agreed within 0.13 meV per atom in nine of ten, but about one magnetic run in fifty ended in another state."}, "notes": ["A learned potential took the relaxation's first steps, and DFT finished it. No distortion of lower symmetry was looked for, except any that an order of spins or orbitals brings, so the crystal may be unstable against one.", "The hull is built from a list of measured and predicted phases of these elements, in the same method. Most of those were relaxed by a learned potential and then loosely by DFT, which in a few left the potential's cell as it was.", "In our tests the cohesive energies of 22 transition metals missed by 0.4 eV per atom on average, and a compound carries its elements' errors in proportion.", "A label such as Se1 counts that element's sites, in the structure's order.", "The formation energy is relative to bcc Li, fcc Cu, ω-Zr (lower in r²SCAN than its usual form) and trigonal Se.", "Our list of phases has no other structure of this formula, so none was compared.", "r²SCAN puts Cu's and Ag's filled d levels too high, so such a compound's gap is typically 0.6 to 1.1 eV too narrow, and can close."], "caution": "Some of these results are doubtful; see the notes after them.", "structure": {"cell": {"a": 7.521, "b": 3.791, "c": 9.123, "beta": 104.25}, "sites": [["Li", "2e", 0.2352, 0.25, 0.2888], ["Cu", "2e", 0.0844, 0.25, 0.5898], ["Zr", "2e", 0.6865, 0.25, 0.177], ["Se", "2e", 0.0746, 0.25, 0.8498], ["Se", "2e", 0.5815, 0.25, 0.855], ["Se", "2e", 0.7391, 0.25, 0.4738]], "relaxed_in": "r²SCAN", "before_relaxation": {"source": "a calculated one from the Alexandria database", "space_group": "P2_1/m", "cell": {"a": 7.518, "b": 3.794, "c": 9.181, "beta": 104.26}, "sites": [["Li", "2e", 0.2184, 0.25, 0.2856], ["Cu", "2e", 0.0863, 0.25, 0.591], ["Zr", "2e", 0.6836, 0.25, 0.1777], ["Se", "2e", 0.0735, 0.25, 0.8512], ["Se", "2e", 0.5855, 0.25, 0.8558], ["Se", "2e", 0.7356, 0.25, 0.4751]]}}, "values": {"formation_energy_eV_per_atom": -1.209, "energy_above_hull_meV_per_atom": 6, "cohesive_energy_eV_per_atom": 4.33, "band_gap_eV": 0.3, "gap_is_direct": false, "least_direct_gap_eV": 0.35, "density_g_per_cm3": 5.25, "volume_Å3_per_atom": 21.01, "magnetic_order": "none", "dimensions_of_bonding": 3, "is_polar": false, "nearest_neighbours_Å": {"Cu–Se": 2.39, "Zr–Se": 2.64, "Li–Se": 2.85}, "neighbours": {"Li": "6 Se (4 at 2.85 and 2 at 3.03 Å) [LiSe₆ trigonal prism]", "Cu": "4 Se (1 at 2.39, 2 at 2.46 and 1 at 2.55 Å), 2 Cu at 2.62 Å and 2 Zr at 3.05 Å [CuSe₄ tetrahedron, angles 98 to 117°]", "Zr": "6 Se at 2.64 to 2.85 Å and 2 Cu at 3.05 Å [ZrSe₆ octahedron, angles 83 to 99°]", "Se1": "1 Cu at 2.39 Å, 2 Zr at 2.66 Å and 2 Li at 3.03 Å", "Se2": "3 Zr (2 at 2.73 and 1 at 2.85 Å) and 2 Li at 2.85 Å", "Se3": "3 Cu (2 at 2.46 and 1 at 2.55 Å), 1 Zr at 2.64 Å and 2 Li at 2.85 Å"}, "shortest_distances_of_other_pairs_Å": {"Li–Cu": 3.22, "Li–Zr": 3.78, "Li–Li": 3.79, "Zr–Zr": 3.79}, "lowest_mixture_of_other_formulas": [{"formula": "Cu2ZrSe3", "space_group": "C2/m", "share_of_atoms": 0.5, "formation_energy_eV_per_atom": -0.888, "structure_is_by_analogy": true}, {"formula": "Li2ZrSe3", "space_group": "C2/m", "share_of_atoms": 0.5, "formation_energy_eV_per_atom": -1.541, "structure_is_by_analogy": true}], "energy_above_that_mixture_meV_per_atom": 6}, "notes_on_the_results": {"notes": ["With a gap as narrow as this crystal's, r²SCAN can put the wrong valley lowest, as it does in Ge.", "Through its 6 Se, Li shares faces with 2 Li, edges with 3 Cu and 2 Zr, and corners with 2 Cu and 8 Zr. Through its 4 Se, Cu shares edges with 3 Li, 2 Cu and 2 Zr, and corners with 2 Li, 2 Cu (Cu–Se–Cu 101°) and 1 Zr. Through its 6 Se, Zr shares edges with 2 Li, 2 Cu and 4 Zr, and corners with 8 Li and 1 Cu.", "No moments survive from a start with parallel spins.", "The band gap is indirect, from Γ to the zone-boundary point k = (0, 0, 0.5). The least direct gap lies at the zone-boundary point k = (0, 0, 0.5). Here k is in the reciprocal axes of the conventional cell."]}, "run_times": {"relaxation_and_ground_state": ["The learned potential PET-MAD, first guess at the structure, which DFT may not use (12 atoms): 17 s on 4 vCPUs (AMD EPYC).", "r²SCAN single point, 5 runs (12 atoms): from 9 s (48 k-points, light settings) to 50 s (150 k-points) on 4 vCPUs (Intel Xeon), summing to 2.6 min.", "r²SCAN relaxation (12 atoms, 80 k-points, 8 steps): 10 s on 16 vCPUs (AMD EPYC).", "r²SCAN single point with band energies (12 atoms, 84 k-points, bands at 161 k-points): 17 s on 16 vCPUs (Intel Xeon).", "r²SCAN single point with band energies, 2 runs (12 atoms, 84 k-points): 25 s (bands at 11 k-points) and 31 s (bands at 22 k-points) on 4 vCPUs (Intel Xeon).", "Together these used 23 vCPU-minutes."]}}